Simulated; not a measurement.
{"formula": "Mn2FeInC", "space_group": "P4/mmm", "property": "magnetic ground state among collinear orders", "method": {"name": "r²SCAN", "program": "dft", "known_error": "On metals of V to Ni other than oxides and halides in our tests, it told rightly whether a magnet has a net moment or is an antiferromagnet in 82 of 96, made strong magnets' net moments 14% too large on average, and gave moments to 13 of 22 that have no magnetic order. Its competing phases and elements may have used any of our builds. Put on one zero, their energies agreed within 0.13 meV per atom in nine of ten, but about one magnetic run in fifty ended in another state."}, "notes": ["The moments are spins alone, and a site's is that within a sphere whose radius is about 0.4 of its atom's shortest bond.", "r²SCAN puts the magnetic metals Cr, Fe and Co too low in energy beside many of their compounds, so one that has been made can seem unstable, most of all where that element is among its competing phases.", "Plain r²SCAN's moments in the antiferromagnetic metals that we tested were about right where the measured ones are large, but 1 to 2 μB too high where those are about 2 μB or less. Plain r²SCAN also gives moments, small or large, to many metals that have no magnetic order.", "r²SCAN's large moments on Mn made several metals' volumes over 5% too large in our tests."], "caution": "Some of these results are doubtful; see the notes after them.", "values": {"magnetic_order": "antiferromagnetic", "kind_of_order_is_decided_in_this_method": true, "net_moment_μB_per_formula_unit": 0.0, "site_moments_μB": {"Mn": [3.08, -3.08], "Fe": [2.26, -2.26], "In": [0.07, -0.07], "C": [0.17, -0.17, 0.0]}, "list_of_orders": [{"order": "the ground state's order (spins opposed in 1/4 of the Fe–Mn pairs at 2.81 Å, 1/4 of the Mn–Mn pairs at 2.91 Å and half at 3.83 Å)", "energy_meV_per_magnetic_atom": -21}, {"order": "spins opposed in half of the Fe–Mn pairs at 2.81 Å, half of the Mn–Mn pairs at 2.91 Å and all at 3.83 Å", "energy_meV_per_magnetic_atom": -1.9}, {"order": "parallel spins", "energy_meV_per_magnetic_atom": 0}, {"order": "Fe opposed to Mn (spins opposed in all of the Fe–Mn pairs at 2.81 Å, none of the Mn–Mn pairs at 2.91 Å and none at 3.83 Å)", "energy_meV_per_magnetic_atom": 88}]}, "structure": {"cell": {"a": 4.109, "c": 3.873}, "sites": [["Mn", "2e", 0, 0.5, 0.5], ["Fe", "1a", 0, 0, 0], ["In", "1c", 0.5, 0.5, 0], ["C", "1b", 0, 0, 0.5]], "relaxed_in": "r²SCAN", "starting_structure": "a calculated one from the Alexandria database"}, "ground_state": {"method": "r²SCAN", "program": "dft", "energy_above_hull_meV_per_atom": 27}, "notes_on_the_results": {"notes": ["By their coarse meshes of k-points, the list's energies can be several meV off.", "Spins are opposed in 1/4 of the Fe–Mn pairs at 2.82 Å and in 1/4 of the Mn–Mn pairs at 2.91 Å. The spins form (111) layers 2.3 Å apart, two up and two down.", "This is the lowest state found from 15 collinear starts. The list's distances and energies, per Mn or Fe atom, are from rougher runs with fewer k-points, on the structure relaxed from parallel spins. With the two compared states relaxed and with the full k-points, this state lies 32 meV per Mn or Fe atom below parallel spins. The list leaves out further states, from +49 up.", "In its magnetic order, a distortion strains the crystal by up to 1.0% and shifts atoms by up to 0.05 Å, which is averaged out in the structure that is given."]}}